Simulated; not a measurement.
{"formula": "Si", "crystal": "Si", "space_group": "Fd-3m", "property": "how much a point defect lowers the lattice thermal conductivity", "of": {"defect": "As on Si's site", "site": "8a (0.125, 0.125, 0.125)", "charge": 1, "unpaired_electrons": 0, "guest's_distance_from_that_site_in_r²SCAN_Å": 0.0, "masses_amu": {"As": 74.9, "Si": 28.1}, "1e20_per_cm3_as_percent_of_the_atoms": 0.2}, "series": ["Defects on Si's site in Si, at a charge of +1, as scatterers of heat", "As on Si's site in Si, at each charge, as a scatterer of heat", "As on Si's site in different crystals, at a charge of +1, as a scatterer of heat"], "method": {"programs": "VASP 6.6.1 for the forces, phono3py 4.13 for three-phonon scattering and the Boltzmann equation, FourPhonon 1.3 for four-phonon scattering, and our own scripts for the sum over the three lowest branches, isotope scattering (by Tamura's formula), relaxations, force constants and T-matrix", "steps": ["The defect's spin and starting structure were taken from a separate search of ours in VASP, among several structures. By that search's energies in r²SCAN, set against HSE06's band edges, this is its stable charge for Fermi levels from 0 to 1.11 eV above the valence-band top, in a gap of 1.14 eV.", "It was relaxed in r²SCAN in supercells of 64 and 216 sites, and from r²SCAN's structure in HSE06 and in PBEsol in 64, each at that method's own lattice constants, in a uniform background charge. Since one k-point can distort a defect in the small supercell, r²SCAN relaxed it there with 4 symmetric ones, and the force that one alone then leaves was taken out of the other two methods' relaxations. Its distances and stretching constants are given for the large supercell in r²SCAN, and for the small one in the other two.", "In each of those, force constants were calculated for the guest and its first neighbours, and for any far-moved or spin-bearing atoms and their neighbours, by moves of ±0.02 Å, with symmetry used for equivalent atoms. In r²SCAN's small supercell that was done for the nearest 17 atoms, out to about the second neighbours, and every method takes the outer ones' part from there. HSE06 and PBEsol take the change from the small supercell to the large one from r²SCAN. Further out, to about 11 Å, the change in the force constants comes from the defect's strain and the pure crystal's third-order constants.", "Each phonon's rate of scattering is the T-matrix's, which holds to all orders for one defect in an endless crystal (after Mingo and others, 2010). It's averaged over the defect's orientations, multiplied by the concentration, and added to the phonon's other rates. A rate that is given for a frequency is a weighted mean over the phonons within about 12% of it, each scaled to it as the fourth power (or within about 20% and as the square, for the pure crystal's). So near a sharp resonance it can be far from the rate at that very frequency. Mass and bonds interfere, so their separate parts don't add up to the whole. A resonance here is a frequency at which one scattering channel's phase shift rises through an odd multiple of π/2, where that channel scatters as strongly as it can. It may be sharp or very broad, and is counted only if the shift goes on by at least 0.1π before it falls back. The shifts are found with the crystal's spectrum smoothed over about 0.2% of its highest frequency, so a resonance that needs a sharper feature of that spectrum, such as a flat band's edge, isn't counted. In 200 tests on coarser grids of frequencies and wavevectors, 96% gave the same result within 3%. In the others the lowest resonance moved by up to 60%, or was found on only one grid.", "The pure crystal was relaxed in each method, at 0 K and with no thermal expansion. HSE06's was relaxed in r²SCAN with the hybrid's change in the forces and stress added, as found in a supercell of 64 atoms.", "Its harmonic force constants come from moving each atom by ±0.02 Å, in r²SCAN in a supercell of 216 atoms. HSE06's and PBEsol's are those, plus the method's own difference from r²SCAN in 64 atoms. Each supercell has one k-point, away from Γ, and a cutoff of 420 eV.", "Its third- and fourth-order constants were fitted to the forces in small, randomly shaken supercells, in r²SCAN and in PBEsol. HSE06 has no fit of its own. It takes r²SCAN's, with the third order multiplied by 1.02, the ratio of the two methods' cubic forces in one shaken supercell.", "The conductivity is the lattice's alone, with three-phonon, four-phonon and natural isotope scattering, and is a mean over directions unless one is named. Relaxation times were summed over a mesh of 29,791 wavevectors, except in the three lowest branches, which our own script summed over 6,000 distinct ones that crowd towards Γ. There the three- and four-phonon rates are interpolated, with the three-phonon ones near Γ calculated on meshes two and four times as fine. For longer waves than were calculated, both are taken to fall as the square of the frequency. What the full solution of the Boltzmann equation adds to the relaxation times' result was taken from a mesh of 9,261 wavevectors, and the tunnelling between branches was added."], "known_error": "This method missed our pass mark against measurements at 300 K. For 11 impurities that give few free carriers, r²SCAN's added thermal resistivity is typically off by a factor of 1.6, either way, where the mark was 1.5. The worst three are off by 2.5 to 3, and the conductivity itself typically by 22%. Of 21 pairs of their samples that differ clearly, 15 are in the right order. A twelfth impurity gave no result. It's much worse for dopants that give free carriers. For five in Si, 3C-SiC and GaN, the measured added resistivity is typically four times r²SCAN's, and can be far more, probably because the carriers' own scattering is left out. So these values aren't those of a crystal with that many free carriers. The change in the force constants is cut off beyond the nearest atoms, in every method alike. Against r²SCAN's own forces for a frozen sound wave, on ten dopants, that put the bonds' part of the scattering off by about 10% in the middle of the acoustic band, and by a typical factor of 1.5 (2.7 at worst) at the lowest frequencies tested, either way. Against published calculations of 12 defects, r²SCAN's added resistivity is within 40% for nine. For three shallow dopants it's about two to four times smaller than theirs, which we haven't explained."}, "results": {"r²SCAN": {"mean_conductivity_at_300_K_without_free_carriers_W_per_m_K": {"pure": 159, "1e17 per cm³": 159, "1e18 per cm³": 157, "1e19 per cm³": 144, "1e20 per cm³": 95.7, "1e21 per cm³": 38.0}, "defects_per_cm3_that_lower_it_by": {"a tenth": 1.1e+19, "half": 1.8e+20}, "with_1e20_defects_per_cm3": {"fall_at_300_K_percent": 40, "added_thermal_resistivity_at_300_K_m_K_per_kW": 4.2, "conductivity_at_300_K_with_part_of_the_scattering_W_per_m_K": {"the change of mass alone": 97.0, "the change of the bonds alone": 152}, "other_conductivities_W_per_m_K": {"at 200 K": {"pure": 285, "with_defects": 145}, "at 400 K": {"pure": 110, "with_defects": 73.3}, "at 600 K": {"pure": 67.1, "with_defects": 49.9}, "with boundaries that limit free paths to 20 nm, at 300 K": {"pure": 17.9, "with_defects": 14.6}, "with boundaries that limit free paths to 100 nm, at 300 K": {"pure": 46.2, "with_defects": 30.3}, "with boundaries that limit free paths to 1000 nm, at 300 K": {"pure": 95.0, "with_defects": 52.0}}, "below_which_half_of_the_heat_is_carried_by_relaxation_times_at_300_K": {"frequency_THz": {"pure": 3.1}, "free_path_nm": {"pure": 370}}, "mean_scattering_rates_of_phonons_at_300_K_per_ns": {"1 THz": {"by_the_defects": 0.08, "by_their_mass_alone": 0.08, "by_their_bonds_alone": 0.0008, "in_the_pure_crystal": 0.95}, "1.5 THz": {"by_the_defects": 0.49, "by_their_mass_alone": 0.48, "by_their_bonds_alone": 0.0062, "in_the_pure_crystal": 2.5}, "2 THz": {"by_the_defects": 2.1, "by_their_mass_alone": 2.1, "by_their_bonds_alone": 0.028, "in_the_pure_crystal": 5.5}, "3 THz": {"by_the_defects": 37, "by_their_mass_alone": 42, "by_their_bonds_alone": 0.3, "in_the_pure_crystal": 14}, "4 THz": {"by_the_defects": 84, "by_their_mass_alone": 84, "by_their_bonds_alone": 3.6, "in_the_pure_crystal": 41}, "6 THz": {"by_the_defects": 41, "by_their_mass_alone": 41, "by_their_bonds_alone": 2.5, "in_the_pure_crystal": 53}}}, "lowest_resonance": "none up to 8 THz, below which over 90% of the pure crystal's heat is carried", "the_guest's_neighbours": [{"to": "4 Si", "distance_Å": 2.42, "stretching_constant_eV_per_Å2": 6.1}], "Si's_neighbours_in_the_pure_crystal": [{"to": "4 Si", "distance_Å": 2.36, "stretching_constant_eV_per_Å2": 7.8}], "principal_stiffnesses_against_moving_that_atom_alone_eV_per_Å2": {"As": [12.3, 12.3, 12.3], "Si in the pure crystal": [13.8, 13.8, 13.8]}}, "HSE06": {"mean_conductivity_at_300_K_without_free_carriers_W_per_m_K": {"pure": 167, "1e17 per cm³": 167, "1e18 per cm³": 165, "1e19 per cm³": 151, "1e20 per cm³": 101, "1e21 per cm³": 40.2}, "defects_per_cm3_that_lower_it_by": {"a tenth": 1.1e+19, "half": 1.8e+20}, "with_1e20_defects_per_cm3": {"fall_at_300_K_percent": 40, "added_thermal_resistivity_at_300_K_m_K_per_kW": 3.9, "conductivity_at_300_K_with_part_of_the_scattering_W_per_m_K": {"the change of mass alone": 102, "the change of the bonds alone": 160}, "other_conductivities_W_per_m_K": {"at 200 K": {"pure": 302, "with_defects": 153}, "at 400 K": {"pure": 116, "with_defects": 77.3}, "at 600 K": {"pure": 70.9, "with_defects": 52.7}, "with boundaries that limit free paths to 20 nm, at 300 K": {"pure": 18.1, "with_defects": 14.7}, "with boundaries that limit free paths to 100 nm, at 300 K": {"pure": 46.6, "with_defects": 30.8}, "with boundaries that limit free paths to 1000 nm, at 300 K": {"pure": 97.0, "with_defects": 53.2}}, "below_which_half_of_the_heat_is_carried_by_relaxation_times_at_300_K": {"frequency_THz": {"pure": 3.0}, "free_path_nm": {"pure": 440}}, "mean_scattering_rates_of_phonons_at_300_K_per_ns": {"1 THz": {"by_the_defects": 0.079, "by_their_mass_alone": 0.079, "by_their_bonds_alone": 0.00076, "in_the_pure_crystal": 0.88}, "1.5 THz": {"by_the_defects": 0.47, "by_their_mass_alone": 0.48, "by_their_bonds_alone": 0.0059, "in_the_pure_crystal": 2.3}, "2 THz": {"by_the_defects": 2.0, "by_their_mass_alone": 2.0, "by_their_bonds_alone": 0.027, "in_the_pure_crystal": 5.0}, "3 THz": {"by_the_defects": 35, "by_their_mass_alone": 42, "by_their_bonds_alone": 0.29, "in_the_pure_crystal": 13}, "4 THz": {"by_the_defects": 80, "by_their_mass_alone": 83, "by_their_bonds_alone": 3.7, "in_the_pure_crystal": 39}, "6 THz": {"by_the_defects": 40, "by_their_mass_alone": 40, "by_their_bonds_alone": 2.5, "in_the_pure_crystal": 56}}}, "lowest_resonance": "none up to 7.9 THz, below which over 90% of the pure crystal's heat is carried", "the_guest's_neighbours": [{"to": "4 Si", "distance_Å": 2.41, "stretching_constant_eV_per_Å2": 6.6}], "Si's_neighbours_in_the_pure_crystal": [{"to": "4 Si", "distance_Å": 2.35, "stretching_constant_eV_per_Å2": 8.1}], "principal_stiffnesses_against_moving_that_atom_alone_eV_per_Å2": {"As": [13.0, 13.0, 13.0], "Si in the pure crystal": [14.3, 14.3, 14.3]}}, "PBEsol": {"mean_conductivity_at_300_K_without_free_carriers_W_per_m_K": {"pure": 127, "1e17 per cm³": 127, "1e18 per cm³": 126, "1e19 per cm³": 116, "1e20 per cm³": 81.5, "1e21 per cm³": 34.7}, "defects_per_cm3_that_lower_it_by": {"a tenth": 1.2e+19, "half": 2.3e+20}, "with_1e20_defects_per_cm3": {"fall_at_300_K_percent": 36, "added_thermal_resistivity_at_300_K_m_K_per_kW": 4.4, "conductivity_at_300_K_with_part_of_the_scattering_W_per_m_K": {"the change of mass alone": 82.1, "the change of the bonds alone": 123}, "other_conductivities_W_per_m_K": {"at 200 K": {"pure": 231, "with_defects": 125}, "at 400 K": {"pure": 87.3, "with_defects": 61.2}, "at 600 K": {"pure": 52.9, "with_defects": 41.0}, "with boundaries that limit free paths to 20 nm, at 300 K": {"pure": 15.3, "with_defects": 12.8}, "with boundaries that limit free paths to 100 nm, at 300 K": {"pure": 36.2, "with_defects": 25.4}, "with boundaries that limit free paths to 1000 nm, at 300 K": {"pure": 73.1, "with_defects": 43.4}}, "below_which_half_of_the_heat_is_carried_by_relaxation_times_at_300_K": {"frequency_THz": {"pure": 2.6}, "free_path_nm": {"pure": 540}}, "mean_scattering_rates_of_phonons_at_300_K_per_ns": {"1 THz": {"by_the_defects": 0.1, "by_their_mass_alone": 0.1, "by_their_bonds_alone": 0.0012, "in_the_pure_crystal": 1.1}, "1.5 THz": {"by_the_defects": 0.63, "by_their_mass_alone": 0.64, "by_their_bonds_alone": 0.0092, "in_the_pure_crystal": 2.8}, "2 THz": {"by_the_defects": 2.9, "by_their_mass_alone": 3.0, "by_their_bonds_alone": 0.043, "in_the_pure_crystal": 6.3}, "3 THz": {"by_the_defects": 72, "by_their_mass_alone": 86, "by_their_bonds_alone": 1.2, "in_the_pure_crystal": 21}, "4 THz": {"by_the_defects": 57, "by_their_mass_alone": 52, "by_their_bonds_alone": 9.4, "in_the_pure_crystal": 66}, "6 THz": {"by_the_defects": 34, "by_their_mass_alone": 34, "by_their_bonds_alone": 2.6, "in_the_pure_crystal": 84}}}, "lowest_resonance": "none up to 7 THz, below which over 90% of the pure crystal's heat is carried", "the_guest's_neighbours": [{"to": "4 Si", "distance_Å": 2.42, "stretching_constant_eV_per_Å2": 6.2}], "Si's_neighbours_in_the_pure_crystal": [{"to": "4 Si", "distance_Å": 2.35, "stretching_constant_eV_per_Å2": 7.7}], "principal_stiffnesses_against_moving_that_atom_alone_eV_per_Å2": {"As": [11.8, 11.8, 11.8], "Si in the pure crystal": [13.1, 13.1, 13.1]}}}, "agreement": "At 300 K, 1e20 of these defects per cm³ lower the mean conductivity by 40% in r²SCAN, 40% in HSE06 and 36% in PBEsol. So the methods agree closely on the added resistivity, whose largest value is 1.13 times the smallest. Beside that of the Si that it replaces, the guest's mean stiffness is 11% lower in r²SCAN, 9% lower in HSE06 and 10% lower in PBEsol. In every method the change of mass alone scatters more than that of the bonds. None of them has a resonance in the range that was searched.", "structure": {"host": {"cell_in_Å": {"r²SCAN": {"a": 5.44}, "HSE06": {"a": 5.432}, "PBEsol": {"a": 5.436}}, "sites_in_r²SCAN": [["Si", "8a", 0.125, 0.125, 0.125]], "origin_choice": 2, "starting_structure": "a measured one from the Crystallography Open Database"}, "the_guest's_place_in_r²SCAN_as_fractions_of_the_cell": [0.125, 0.125, 0.125], "nearby_atoms_in_r²SCAN_in_Å_from_the_guest_with_x_along_a_and_y_in_the_plane_of_a_and_b": [["As", 0.0, 0.0, 0.0], ["Si", 1.4, -1.4, 1.39], ["Si", 1.4, 1.39, -1.4], ["Si", -1.4, 1.4, 1.4], ["Si", -1.39, -1.4, -1.4], ["Si", 0.02, 2.73, 2.73], ["Si", 0.02, -2.73, -2.73], ["Si", -2.73, -2.73, 0.01], ["Si", -2.73, -0.02, 2.73], ["Si", 2.73, 2.73, 0.01], ["Si", 2.73, -0.02, -2.73], ["Si", -0.01, 2.73, -2.73], ["Si", -2.73, 0.01, -2.73], ["Si", -2.73, 2.73, -0.02], ["Si", -0.01, -2.73, 2.73], ["Si", 2.73, -2.73, -0.02], ["Si", 2.73, 0.01, 2.73]]}, "notes": {"on all the methods": ["These values are for this defect alone, spread at random, with no clusters or precipitates. The higher concentrations may be far more than the crystal can dissolve.", "A charged defect comes with free carriers or with other defects that balance its charge, and their own scattering is left out, as is any heat that carriers conduct. For a shallow dopant, the free carriers can scatter more than the dopant does.", "Spin–orbit coupling is left out.", "In r²SCAN, the added resistivity at 1e20 per cm³ changes by 2% without the finest mesh of wavevectors, by relaxation times, and by 1.8% if the second neighbours' own force constants come from the strain alone.", "The pure crystal's own force constants and scattering rates were calculated once beforehand, in 83 core-hours, which the runs below leave out.", "VASP prints its BRMIX warning once in a charged cell's first, rough run, since that starts from neutral atoms' density. That one is harmless."]}, "run_times": ["r²SCAN relaxation in VASP, 2 runs (64 to 216 atoms): 176 to 687 s each on 32 vCPUs (AMD EPYC).", "r²SCAN relaxation in VASP (64 atoms): 53 s on 16 vCPUs (Intel Xeon).", "r²SCAN force constants in VASP (64 atoms): 409 s on 16 vCPUs (AMD EPYC).", "the change in the force constants, and the supercell's stability, 4 runs: 2 s each on 4 vCPUs (AMD EPYC, Intel Xeon).", "r²SCAN force constants in VASP, 2 runs (216 atoms): 896 to 2,311 s each on 32 vCPUs (AMD EPYC, Intel Xeon).", "the T-matrix, and the Boltzmann equation in phono3py, 3 runs: 355 to 474 s each on 16 vCPUs (AMD EPYC, Intel Xeon).", "the scattering's phase shifts, for any resonances, 3 runs: 89 to 91 s each on 16 vCPUs (Intel Xeon).", "HSE06 relaxation in VASP (64 atoms): 211 s on 16 vCPUs (Intel Xeon).", "HSE06 force constants in VASP (64 atoms): 1,232 s on 16 vCPUs (AMD EPYC).", "PBEsol relaxation in VASP (64 atoms): 47 s on 16 vCPUs (AMD EPYC).", "PBEsol force constants in VASP (64 atoms): 165 s on 16 vCPUs (AMD EPYC)."]}